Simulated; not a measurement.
{"formula": "Sr2CuFeO3S", "space_group": "P4/nmm", "property": "Bader charges", "method": {"name": "r²SCAN, with Bader's analysis of the density", "program": "our DFT code", "known_error": "In our tests on over 100 crystals, our DFT code's and VASP's mean charges of an element differed by 0.01 e in the median, and by about 0.3 e at most, in perchlorates, where our DFT code's match a calculation with all the electrons."}, "notes": ["A Bader charge is not an oxidation state: in a salt it's usually smaller, and in an alloy it also counts how the atoms share the space.", "Our own script averages the atoms' charges, and gives any maximum of the density on a bond between two like atoms of a non-metal or metalloid to those atoms.", "The remaining notes are on the crystal's structure and ground state.", "r²SCAN can choose the wrong magnetic order, or give one to a crystal that really has none."], "caution": "The crystal's structure or ground state is in some doubt; see the notes after the results.", "values": {"mean_charges_e": {"Sr": 1.57, "Cu": 0.43, "Fe": 1.71, "O": -1.36, "S": -1.18}, "mean_basin_volumes_Å3": {"Sr": 16.4, "Cu": 12.5, "Fe": 8.3, "O": 13.8, "S": 23.2}}, "structure": {"origin_choice": 2, "cell": {"a": 3.883, "c": 15.687}, "sites": [["Sr", "2c", 0.25, 0.25, 0.1841], ["Sr", "2c", 0.25, 0.25, 0.4117], ["Cu", "2a", 0.75, 0.25, 0], ["Fe", "2c", 0.25, 0.25, 0.6898], ["O", "2c", 0.25, 0.25, 0.5688], ["O", "4f", 0.75, 0.25, 0.2883], ["S", "2c", 0.25, 0.25, 0.9102]], "relaxed_in": "r²SCAN", "starting_structure": "a calculated one from the Materials Project"}, "ground_state": {"method": "r²SCAN", "program": "our DFT code", "energy_above_hull_meV_per_atom": 0, "magnetic_order": "antiferromagnetic"}, "notes_on_the_results": {"notes": ["The remaining notes are on the crystal's structure and ground state.", "Without a U, the gap in r²SCAN of a compound with moments on an open d shell can be several times too narrow."]}, "run_times": {"this_property": ["Our DFT code, r²SCAN single point with Bader charges (32 atoms, 100 k-points, spin-polarised): 37 s on 16 vCPUs (AMD EPYC)."]}}